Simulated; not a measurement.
{"formula": "NaIn", "space_group": "Fd-3m", "property": "Seebeck coefficient against doping and temperature", "of": {"carriers": "electrons"}, "method": {"name": "Boltzmann equation at a constant relaxation time, on r²SCAN's bands with spin–orbit coupling", "program": "The DFT code and BoltzTraP2 26.3.1", "known_error": "In our tests on six undoped semimetals at 300 K, it had the wrong sign in four, and missed the measured coefficients by 9 to 177 μV/K. In later tests with the DFT code on ScAs and WSi₂, whose bands overlap by over 1 eV, it had the right signs, and missed their small coefficients by up to 7 μV/K. Our only test on a doped crystal whose bands overlap by over 0.1 eV in r²SCAN was Cu₃SbSe₄, which is really a semiconductor, and there it missed measured coefficients by up to 340 μV/K."}, "notes": ["Each mass is that of one parabolic band with as many electrons and the same conductivity or Seebeck coefficient. Those are of the electrons alone, and count the undoped crystal's own among them.", "While one sign of carrier conducts, the coefficient depends on how the relaxation time changes with energy, and not on its length. The second set of values has scattering in proportion to the density of states, which in doped crystals missed measurements by more, nearly always falling short, and sometimes had the wrong sign. Among undoped semimetals it had the measured sign in CoSi, NbP, NbAs, TaAs and ScAs, but on r²SCAN's bands not in Fe₂VAl.", "Doping only moves the Fermi level in the static crystal's bands, which is crude at 10²¹ per cm³. Phonon drag and polarons are left out, and whether the crystal can be so doped or so heated isn't calculated."], "caution": "Some of these results are doubtful; see the notes after them.", "structure": {"origin_choice": 2, "cell": {"a": 7.322}, "sites": [["Na", "8a", 0.125, 0.125, 0.125], ["In", "8b", 0.375, 0.375, 0.375]], "relaxed_in": "r²SCAN", "starting_structure": "a measured one from the Crystallography Open Database"}, "values": {"net_doping_per_cm3": [1e+18, 1e+19, 1e+20, 1e+21], "seebeck_coefficient_microvolt_per_K": {"300 K": [-13, -14, -15, -20], "600 K": [-24, -25, -27, -38], "900 K": [-33, -33, -36, -52]}, "seebeck_coefficient_with_scattering_by_density_of_states_microvolt_per_K": {"300 K": [10, 10, 8, -8], "600 K": [17, 17, 15, -8], "900 K": [18, 18, 17, -4]}, "conductivity_over_relaxation_time_1e18_per_ohm_m_s": {"300 K": [160, 160, 160, 210], "600 K": [160, 160, 170, 220], "900 K": [170, 170, 170, 220]}, "undoped_seebeck_coefficient_microvolt_per_K": {"300 K": -13, "600 K": -24, "900 K": -33}, "undoped_seebeck_coefficient_with_scattering_by_density_of_states_microvolt_per_K": {"300 K": 10, "600 K": 17, "900 K": 18}, "undoped_conductivity_over_relaxation_time_1e18_per_ohm_m_s": {"300 K": 160, "600 K": 160, "900 K": 170}, "undoped_carriers_of_each_sign_per_cm3": {"300 K": 4.4e+20, "600 K": 4.8e+20, "900 K": 5.4e+20}, "fermi_level_above_the_conduction_band_bottom_eV": {"300 K": [0.34, 0.34, 0.36, 0.47], "600 K": [0.33, 0.33, 0.35, 0.47], "900 K": [0.32, 0.32, 0.33, 0.46]}, "conductivity_mass_in_electron_masses": {"300 K": [0.14, 0.14, 0.15, 0.19], "600 K": [0.15, 0.15, 0.16, 0.2], "900 K": [0.17, 0.17, 0.17, 0.2]}, "seebeck_mass_in_electron_masses": {"300 K": [0.88, 0.88, 0.93, 1.2], "600 K": [0.92, 0.92, 0.96, 1.2], "900 K": [0.99, 0.99, 1.0, 1.3]}, "highest_power_factor_over_relaxation_time_1e10_W_per_m_K2_s": {"300 K": 8.5, "600 K": 31, "900 K": 62}, "doping_at_that_power_factor_per_cm3": {"300 K": 1e+21, "600 K": 1e+21, "900 K": 1e+21}, "seebeck_coefficient_at_that_power_factor_microvolt_per_K": {"300 K": -20, "600 K": -38, "900 K": -52}, "overlap_of_these_bands_eV": 0.89}, "ground_state": {"method": "r²SCAN", "program": "dft", "energy_above_hull_meV_per_atom": 0, "magnetic_order": "none"}, "notes_on_the_results": {"notes": ["The undoped crystal's own electrons and holes change the coefficient by 10 μV/K or more up to 10²¹ per cm³ at 300 K, up to 10²¹ at 600 K and up to 10²¹ at 900 K, and the second set's often at heavier doping and lower temperature too. Those values hang on the overlap, and on giving electrons and holes the same relaxation time. r²SCAN can close a real gap. HSE06 gives these bands no gap.", "The bands have an overlap of 0.89 eV, against an overlap of 0.76 eV without spin–orbit coupling. A narrow gap or an overlap can change much with the method, and these results with it.", "Within 0.3 eV of their bottom, the conduction bands have minima at L (4 valleys) and at a point near k = (0.83, 0, 0) (6 valleys, 0.21 eV higher). Here k is in the reciprocal axes of the conventional cell. Valleys with a barrier of under 15 meV between them count as one.", "BoltzTraP2 interpolated the bands from 603 k-points that symmetry leaves distinct, and misses further points in and around the overlap by about 3 meV.", "If the real crystal has a gap, even HSE06 may leave it too narrow or closed, since the structure was relaxed without one, which can move the bonds that set it.", "The undoped values hang on the overlap, and the coefficient above all on the assumption that electrons and holes have the same relaxation time. At 300, 600 and 900 K the two sets disagree even in its sign, so the bands alone don't settle it.", "The highest power factor is sought among the dopings of 10¹⁷ to 10²¹ per cm³ that give the coefficient the carriers' own sign, and leave the Fermi level within 0.5 eV of the overlap. At 300, 600 and 900 K it is still rising at one of those limits. At 300, 600 and 900 K its coefficient is under 100 μV/K in size, so the carriers' own conduction of heat would leave a poor thermoelectric.", "The remaining notes are on the crystal's structure and ground state.", "Learned potentials relaxed some other structures of this formula and put them higher, and DFT didn't calculate them, so one may still be lower."]}, "run_times": {"this_property": ["r²SCAN+SOC single point with band energies (4 atoms, 8×8×8 k-mesh, bands at 20 k-points): 10 s on 4 vCPUs (AMD EPYC).", "r²SCAN+SOC single point with band energies, 3 runs (4 atoms, 8×8×8 k-mesh): from 8 s (bands at 112 k-points) to 8 s (bands at 251 k-points) on 16 vCPUs (AMD EPYC), summing to 24 s.", "BoltzTraP2, band interpolation and Boltzmann transport (4 atoms, 7 bands, 603 irreducible k-points): 19 s on 4 vCPUs (AMD EPYC).", "BoltzTraP2, band interpolation and search for valleys (4 atoms, 7 bands, 603 irreducible k-points): 16 s on 4 vCPUs (AMD EPYC).", "Together these used 9.4 vCPU-minutes."]}}